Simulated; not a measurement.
{"material": "amorphous SiO₂/largely crystalline HfO₂ with an oxide layer of 50% Be and 50% Mg, at 10.9×10¹⁴ cations/cm²", "family": "thinner and thicker dipole layers between amorphous silica and largely crystalline hafnia", "design": {"dopant": "Be", "codopant": "Mg", "share": 50, "cations": 12}, "added_cations_1e14_per_cm2": {"Be": 5.44, "Mg": 5.44}, "method": "Learned potentials made this structure. NEP89 quenched the two films, and PET-MAD relaxed them, and then, with every mass set to 25 u, melted the middle of the stack at 5000 K, held it at 3200 K for 4.5 ps, cooled it to 1400 K in 9 ps and then to 100 K, and relaxed it. r²SCAN at 500 eV (PAW, Γ point, dipole correction) then relaxed it for up to 12 steps, towards 0.12 eV/Å. Atoms tagged 0 stayed where the potentials put them, and those tagged 2 moved as one body. The undoped stacks' and crystalline oxides' values were calculated beforehand in the DFT code, with the same PAW files. A threshold shift is the vacuum step of a blank, which is the same stack with a layer of HfO₂, less this stack's. The blank's layer has as many cations as this one. What HSE06 adds to the blank is taken from a blank with eight. No cell was tested for whether bonds still join the silica to the hafnia.", "check_against_measurements": "At this dose the method failed its check. With La, Al and Y, mean shifts from the blank were 0.37 V off, where predicting no shift gives 0.29, though the three came out in the measured order. From the stack with no layer, which wasn't the check's zero, they were 0.20 V off. The measured values were interpolated or scaled from other doses, and the other elements and quantities are unchecked at this one. No measured shift was compared for Be. Measured with Mg alone, in other stacks: −0.2 V (Ritzenthaler et al., ICICDT 2015) and −0.5 V (Sato et al., VLSI Symposium 2008), both at unknown doses.", "limits": "There is no silicon channel, gate metal or fixed charge, and the layer was put at the interface by hand. The potentials have no explicit long-range electrostatics. PET-MAD's energies favour large dipoles more than r²SCAN's do, so it probably exaggerates differences between layers. The slab's free faces can set its gap. The melt's height is fixed by an assumed volume for each oxide, which the added thickness mostly repeats.", "note": "This is one small glass. Its step scatters from glass to glass by 0.6 to 1.2 V, depending on the layer, so only the mean of many is a prediction. A state's shares are as the DFT code divides it among the atoms, and another division would give other shares.", "zero_of_the_shifts": "The blank only adds HfO₂ to HfO₂, which should shift nothing, yet its vacuum step lies 0.41 ± 0.05 V from that of the stack with no layer, for an unknown cause. So the zero of these shifts is unsure by about that much, and those from the blank were mostly more negative than the measured ones. This layer's mean shift is negative from the blank and positive from the stack with no layer, so the calculation doesn't show which way it moves a threshold.", "threshold_shift_of_all_cells_V": {"mean": -0.399, "standard_error": 0.084, "cells": 128, "mean_from_the_stack_with_no_layer": 0.011}, "r2SCAN": {"vacuum_step_hafnia_less_silica_eV": -2.495, "slab_gap_eV": 3.094, "highest_filled_state_shares": {"Si": 0.02, "O": 0.94, "Hf": 0.02, "Mg": 0.02, "Be": 0.0}, "lowest_empty_state_shares": {"Si": 0.0, "O": 0.41, "Hf": 0.59, "Mg": 0.0, "Be": 0.0}, "threshold_shift_V": 0.672, "largest_force_left_eV_per_angstrom": 0.104, "dopants": {"Be": {"effective_coordination_number": 2.87, "oxygen_bond_angstrom": 1.538, "share_of_its_oxygens_on_Si": 0.31, "share_of_its_oxygens_on_Hf": 0.38}, "Mg": {"effective_coordination_number": 4.06, "oxygen_bond_angstrom": 1.999, "share_of_its_oxygens_on_Si": 0.33, "share_of_its_oxygens_on_Hf": 0.71}}, "Si_O_Si_bridges": 41, "oxygens_on_one_Si": 14, "O_O_bonds": 0}, "structure_from_the_learned_potentials": {"cell_angstrom": [10.5, 10.5, 28.0], "elements": "Si Si Si O O O O O Si O O O O O O O O O Si O Si O O O Si O O O O O Si O Si O O Si Si O Si Si Si O O O Si O O O Si O O Si O Si Si O O O O O O O O Si O O O Si Si O Si Si Hf O O Hf Hf O Hf O O O O O O Hf O Hf O Hf Hf O O Hf Hf O O O O Hf O O Hf O O O O Hf Hf Hf O Hf O O O O O Hf O O O O O Hf O Hf Hf O Hf O O O Hf O Hf O O O O O Hf O O O O Mg Mg O O O O Be O O O Be Be Mg O O O Be Mg Mg Be O Mg Be", "tags": "101000110010010110110100101010110101100011110110011011010001100101011000122122212221121222221212122211121121112211112121112121221111222221211121111111111111111111111111", "positions_angstrom": [[5.089, 5.609, 11.258], [5.356, 6.507, 5.715], [5.635, 1.445, 8.972], [4.18, 5.397, 5.554], [1.628, 4.806, 5.482], [1.114, 8.47, 7.649], [5.129, 2.283, 10.274], [3.451, 0.842, 12.475], [8.049, 5.33, 5.927], [6.78, 2.412, 8.38], [1.541, 1.349, 10.7], [6.089, 2.103, 5.863], [2.906, 4.525, 7.778], [5.39, 9.703, 11.713], [0.042, 10.028, 5.85], [9.488, 1.36, 10.003], [4.87, 6.787, 12.236], [6.75, 5.894, 5.122], [2.896, 5.591, 9.028], [6.548, 5.685, 10.501], [1.043, 8.726, 6.057], [5.478, 8.099, 9.614], [2.514, 9.02, 5.498], [9.442, 9.755, 8.183], [0.404, 0.881, 9.539], [4.476, 9.098, 7.401], [2.884, 8.131, 13.097], [7.927, 3.803, 6.435], [0.971, 8.191, 14.909], [8.487, 1.21, 6.632], [7.96, 5.02, 10.804], [0.712, 9.732, 9.843], [0.017, 8.71, 8.807], [1.238, 2.107, 13.221], [3.513, 2.834, 5.841], [1.836, 0.921, 12.262], [0.55, 7.125, 16.059], [0.571, 7.324, 5.396], [4.574, 1.642, 6.214], [4.758, 7.742, 8.235], [4.951, 0.322, 12.729], [2.935, 6.285, 19.228], [6.266, 0.05, 9.436], [5.96, 1.725, 12.622], [0.358, 5.767, 5.835], [8.901, 4.941, 9.466], [0.327, 7.584, 12.391], [5.62, 6.753, 7.298], [9.351, 6.058, 8.361], [1.55, 5.639, 9.948], [7.49, 3.438, 11.282], [4.083, 9.208, 5.82], [4.07, 5.231, 10.069], [0.456, 3.527, 13.259], [9.804, 0.37, 7.054], [9.801, 7.339, 9.28], [4.896, 7.964, 5.096], [0.142, 5.61, 7.456], [4.504, 1.344, 7.819], [9.402, 6.895, 15.796], [10.204, 3.696, 11.801], [0.369, 1.413, 7.759], [4.37, 0.25, 5.396], [5.89, 2.949, 11.514], [9.456, 5.36, 5.1], [9.868, 3.57, 14.431], [3.315, 7.041, 8.401], [1.382, 8.495, 13.301], [6.319, 9.243, 10.429], [8.207, 6.273, 7.247], [3.06, 4.377, 6.155], [7.349, 2.369, 6.844], [8.349, 4.253, 18.82], [9.967, 5.231, 22.848], [6.471, 8.038, 22.903], [8.23, 0.457, 18.822], [1.221, 9.189, 22.472], [9.969, 10.481, 22.849], [8.218, 3.938, 22.477], [5.264, 0.004, 14.286], [1.219, 7.719, 21.082], [1.218, 5.194, 20.89], [2.968, 5.231, 22.844], [1.266, 5.673, 16.344], [9.311, 0.619, 15.554], [2.969, 1.355, 21.374], [3.086, 1.651, 19.272], [8.221, 9.188, 22.477], [6.466, 2.788, 22.904], [6.468, 1.352, 21.379], [1.219, 3.939, 22.472], [8.217, 2.467, 21.09], [6.72, 6.55, 19.228], [2.97, 6.605, 21.374], [8.065, 7.818, 18.347], [4.728, 10.444, 20.891], [2.495, 0.543, 15.273], [2.97, 8.041, 22.899], [4.724, 5.195, 20.892], [4.72, 3.938, 22.474], [1.317, 0.277, 17.736], [4.796, 10.37, 17.025], [1.1, 9.317, 18.9], [8.22, 7.718, 21.088], [8.596, 4.645, 16.92], [5.113, 2.455, 16.954], [8.218, 5.192, 20.894], [4.834, 5.983, 18.471], [8.984, 2.61, 15.951], [4.167, 1.277, 15.514], [4.722, 7.719, 21.086], [9.967, 1.352, 21.377], [2.968, 9.044, 19.295], [7.463, 8.33, 16.49], [10.391, 3.889, 18.952], [3.914, 3.182, 14.924], [8.218, 10.442, 20.894], [4.884, 2.593, 18.797], [6.468, 5.229, 22.851], [8.407, 1.044, 13.141], [0.448, 2.445, 16.646], [8.243, 2.332, 17.926], [1.218, 10.444, 20.89], [0.428, 5.681, 11.574], [9.972, 8.04, 22.9], [4.793, 9.551, 18.784], [4.723, 9.189, 22.475], [1.217, 2.468, 21.083], [1.171, 2.271, 18.46], [9.663, 6.384, 19.116], [2.416, 3.938, 18.032], [6.129, 4.167, 18.822], [6.47, 6.602, 21.378], [4.72, 2.469, 21.084], [9.968, 6.604, 21.376], [6.47, 10.479, 22.853], [2.97, 10.481, 22.842], [10.03, 1.224, 19.373], [2.967, 2.791, 22.898], [4.951, 7.818, 17.783], [1.151, 5.53, 18.529], [1.341, 4.905, 13.177], [9.97, 2.79, 22.901], [9.429, 9.28, 18.616], [8.638, 8.941, 14.058], [5.536, 8.898, 15.895], [0.756, 0.599, 15.867], [6.892, 9.315, 18.951], [7.145, 2.55, 14.995], [7.728, 8.78, 10.926], [8.83, 5.954, 11.818], [7.205, 1.743, 13.731], [5.152, 4.204, 12.14], [4.61, 5.38, 16.566], [6.841, 5.597, 15.308], [8.476, 8.168, 15.341], [4.223, 7.487, 13.407], [5.748, 3.831, 15.607], [1.095, 10.067, 12.854], [4.884, 7.476, 14.804], [0.888, 7.722, 17.568], [8.248, 5.683, 15.838], [2.848, 4.408, 16.021], [8.771, 8.014, 12.294], [8.828, 10.478, 14.185], [6.287, 1.252, 19.309], [9.0, 2.092, 11.603], [5.479, 6.284, 15.476]]}, "structure_after_r2SCAN": {"cell_angstrom": [10.5, 10.5, 28.0], "elements": "Si Si Si O O O O O Si O O O O O O O O O Si O Si O O O Si O O O O O Si O Si O O Si Si O Si Si Si O O O Si O O O Si O O Si O Si Si O O O O O O O O Si O O O Si Si O Si Si Hf O O Hf Hf O Hf O O O O O O Hf O Hf O Hf Hf O O Hf Hf O O O O Hf O O Hf O O O O Hf Hf Hf O Hf O O O O O Hf O O O O O Hf O Hf Hf O Hf O O O Hf O Hf O O O O O Hf O O O O Mg Mg O O O O Be O O O Be Be Mg O O O Be Mg Mg Be O Mg Be", "tags": "101000110010010110110100101010110101100011110110011011010001100101011000122122212221121222221212122211121121112211112121112121221111222221211121111111111111111111111111", "positions_angstrom": [[5.045, 5.638, 11.236], [5.356, 6.507, 5.715], [5.62, 1.472, 8.965], [4.18, 5.397, 5.554], [1.628, 4.806, 5.482], [1.114, 8.47, 7.649], [5.088, 2.345, 10.234], [3.426, 0.964, 12.444], [8.049, 5.33, 5.927], [6.78, 2.412, 8.38], [1.576, 1.42, 10.596], [6.089, 2.103, 5.863], [2.906, 4.525, 7.778], [5.326, 9.736, 11.678], [0.042, 10.028, 5.85], [9.5, 1.346, 9.997], [4.772, 6.826, 12.184], [6.75, 5.894, 5.122], [2.888, 5.596, 9.008], [6.502, 5.726, 10.48], [1.043, 8.726, 6.057], [5.458, 8.108, 9.617], [2.514, 9.02, 5.498], [9.442, 9.755, 8.183], [0.411, 0.896, 9.496], [4.476, 9.098, 7.401], [2.866, 8.354, 12.951], [7.927, 3.803, 6.435], [0.935, 8.316, 14.746], [8.487, 1.21, 6.632], [7.921, 5.088, 10.806], [0.724, 9.749, 9.823], [0.017, 8.71, 8.807], [1.205, 2.246, 13.105], [3.513, 2.834, 5.841], [1.814, 1.046, 12.172], [0.484, 7.272, 15.89], [0.571, 7.324, 5.396], [4.574, 1.642, 6.214], [4.758, 7.742, 8.235], [4.912, 0.39, 12.658], [2.861, 6.467, 19.043], [6.236, 0.083, 9.439], [5.933, 1.771, 12.546], [0.358, 5.767, 5.835], [8.892, 4.977, 9.488], [0.311, 7.712, 12.251], [5.62, 6.753, 7.298], [9.351, 6.058, 8.361], [1.524, 5.684, 9.883], [7.459, 3.499, 11.258], [4.083, 9.208, 5.82], [4.037, 5.204, 10.065], [0.427, 3.666, 13.134], [9.804, 0.37, 7.054], [9.804, 7.338, 9.293], [4.896, 7.964, 5.096], [0.142, 5.61, 7.456], [4.504, 1.344, 7.819], [9.332, 7.056, 15.646], [10.17, 3.802, 11.682], [0.369, 1.413, 7.759], [4.37, 0.25, 5.396], [5.86, 3.011, 11.462], [9.456, 5.36, 5.1], [9.82, 3.726, 14.291], [3.315, 7.041, 8.401], [1.346, 8.645, 13.152], [6.278, 9.272, 10.408], [8.207, 6.273, 7.247], [3.06, 4.377, 6.155], [7.349, 2.369, 6.844], [8.245, 4.429, 18.651], [9.89, 5.435, 22.657], [6.394, 8.242, 22.712], [8.159, 0.633, 18.612], [1.144, 9.393, 22.281], [9.892, 10.685, 22.658], [8.141, 4.142, 22.286], [5.227, 0.096, 14.218], [1.142, 7.923, 20.891], [1.141, 5.398, 20.699], [2.891, 5.435, 22.652], [1.176, 5.817, 16.174], [9.196, 0.758, 15.528], [2.892, 1.559, 21.182], [3.005, 1.839, 19.096], [8.144, 9.392, 22.286], [6.389, 2.992, 22.713], [6.391, 1.556, 21.188], [1.142, 4.143, 22.28], [8.14, 2.671, 20.899], [6.663, 6.71, 19.036], [2.893, 6.809, 21.182], [8.016, 7.995, 18.201], [4.65, 10.648, 20.7], [2.407, 0.67, 15.174], [2.893, 8.245, 22.708], [4.648, 5.399, 20.701], [4.642, 4.143, 22.283], [1.221, 0.45, 17.623], [4.719, 10.584, 16.895], [1.042, 9.458, 18.74], [8.143, 7.922, 20.896], [8.509, 4.83, 16.756], [4.991, 2.654, 16.754], [8.141, 5.396, 20.702], [4.753, 6.162, 18.279], [8.903, 2.796, 15.801], [4.071, 1.439, 15.329], [4.645, 7.923, 20.894], [9.89, 1.557, 21.185], [2.908, 9.216, 19.158], [7.391, 8.502, 16.351], [10.296, 4.089, 18.785], [3.793, 3.332, 14.728], [8.141, 10.646, 20.703], [4.803, 2.763, 18.596], [6.392, 5.433, 22.66], [8.392, 1.189, 13.094], [0.367, 2.617, 16.495], [8.139, 2.531, 17.761], [1.14, 10.648, 20.698], [0.364, 5.802, 11.455], [9.895, 8.244, 22.709], [4.73, 9.734, 18.628], [4.646, 9.393, 22.283], [1.14, 2.672, 20.891], [1.082, 2.46, 18.306], [9.609, 6.608, 18.964], [2.331, 4.114, 17.862], [6.029, 4.344, 18.645], [6.394, 6.806, 21.186], [4.643, 2.673, 20.893], [9.891, 6.808, 21.184], [6.393, 10.683, 22.661], [2.894, 10.685, 22.651], [9.923, 1.444, 19.191], [2.89, 2.995, 22.706], [4.885, 8.002, 17.634], [1.077, 5.704, 18.358], [1.304, 5.046, 13.051], [9.892, 2.994, 22.71], [9.37, 9.467, 18.456], [8.61, 9.093, 13.955], [5.471, 9.098, 15.75], [0.665, 0.763, 15.762], [6.826, 9.485, 18.803], [7.071, 2.728, 14.85], [7.694, 8.833, 10.893], [8.769, 6.045, 11.812], [7.16, 1.859, 13.629], [5.141, 4.25, 12.142], [4.523, 5.559, 16.388], [6.76, 5.77, 15.13], [8.415, 8.328, 15.224], [4.163, 7.647, 13.286], [5.643, 4.006, 15.372], [1.032, 10.217, 12.755], [4.82, 7.671, 14.676], [0.829, 7.885, 17.386], [8.168, 5.849, 15.66], [2.759, 4.568, 15.843], [8.764, 8.114, 12.235], [8.773, 10.616, 14.127], [6.211, 1.435, 19.119], [8.994, 2.18, 11.528], [5.411, 6.467, 15.319]]}, "run_times": ["melt and quench of 2 cells with the learned potential PET-MAD, 64 runs (168 atoms): 2,767 to 6,503 s each on 4 vCPUs (AMD EPYC, Intel Xeon).", "r²SCAN relaxation, 128 runs (168 atoms): 121 to 727 s each on 16 vCPUs (AMD EPYC, Intel Xeon).", "HSE06 single point, 4 runs (168 atoms): 395 to 955 s each on 16 vCPUs (AMD EPYC, Intel Xeon)."]}